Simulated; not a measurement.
{"formula": "Ag6Au5Sb", "space_group": "Immm", "property": "optical response and colour of a metal", "method": {"name": "r²SCAN", "program": "dft", "known_error": "In our tests on 21 metals, its reflectance near 633 nm missed the measured one by 4 percentage points in the median, but by 19 to 28 in copper, TiN and AuAl₂, and in an earlier test by 38 in VN."}, "notes": ["The spectrum is that of independent particles, without local fields or spin–orbit coupling. The free electrons' damping isn't calculated, but taken as 0.1 eV. The transitions between bands are smeared by 0.1 eV, and their lifetimes, which would smooth peaks and dips, are left out.", "A reflectance is a flat surface's at normal incidence, and the colour is that of its mirror reflection in daylight. They and ε are means over polarisations. The film is free-standing and has that mean ε, and the sunlight is AM1.5G. The sphere is far smaller than the wavelength, and a value for a range is a mean over photon energy.", "r²SCAN puts the filled d bands of Ag and Au too high, so any transitions from them begin too low, in a true metal by some tenths of an eV.", "The lowest plasmon is taken as the first energy at which ε₁ rises through zero with an ε₂ under 2, or under 5 if that zero is sharp."], "structure": {"cell": {"a": 4.148, "b": 8.415, "c": 12.383}, "sites": [["Ag", "4g", 0, 0.2413, 0], ["Ag", "8l", 0, 0.2543, 0.3309], ["Au", "2b", 0, 0.5, 0.5], ["Au", "4i", 0, 0, 0.1663], ["Au", "4j", 0.5, 0, 0.3302], ["Sb", "2c", 0.5, 0.5, 0]], "relaxed_in": "r²SCAN", "starting_structure": "a calculated one from the Alexandria database"}, "values": {"unscreened_plasma_energy_of_free_electrons_eV": 5.99, "least_unscreened_plasma_energy_over_polarisations_eV": 5.09, "polarisation_of_plasmon_and_onset": "along a", "lowest_plasmon_eV": null, "interband_onset_eV": null, "reflectance_percent": {"450 nm": 66, "550 nm": 75, "633 nm": 77, "650 nm": 77}, "permittivity_at_633_nm": {"ε1": -18, "ε2": 14}, "interband_ε2": {"0.5 eV": 136, "0.75 eV": 75, "1 eV": 42, "1.25 eV": 24, "1.5 eV": 19, "2 eV": 12, "3 eV": 6.0, "5 eV": 4.2}, "plasmonic_quality_−ε1/ε2_at_633_nm": 1.3, "colour_CIELAB": {"L*": 89, "a*": -2, "b*": 7, "C*": 7}, "sunlight_absorbed_by_an_opaque_piece_percent": 22, "daylight_through_a_10_nm_film_percent": 31, "width_of_hyperbolic_range_eV": 0.0, "absorption_of_a_small_sphere_in_water_um2_per_um3": {"400 to 700 nm": 23, "700 to 1350 nm": 2.5}, "mean_interband_ε2_from_800_to_2500_nm": 52}, "ground_state": {"method": "r²SCAN", "program": "dft", "energy_above_hull_meV_per_atom": 39, "magnetic_order": "none"}, "notes_on_the_results": {"notes": ["The free electrons' plasma energy is 5.99 eV (6.9 along a, 5.1 along b and 5.9 along c). The plasmon is given for light polarised along a, where the crystal conducts best. That polarisation's ε₁ first rises through zero at 6.25 eV, but with an ε₂ of 3.4 that is too damped to count as a plasmon. With such a loss a zero counts only if its width is under a fifth of its energy, and this one's width is more than that energy. That polarisation has no plasmon up to 23 eV.", "For light polarised along a, the ε₂ of the transitions between bands is already over 1 at 0.3 eV, the lowest energy that is looked at, so no onset is given.", "At 633 nm, depending on the polarisation, it reflects 80% along a, 75% along b and 76% along c, a contrast of 5 points.", "The absorption of a small sphere of it in water has no strong, clear peak between 0.5 and 5 eV, but rises to 91 μm² per μm³ by 5 eV. The sphere's plasmon needs ε₁ near −3.5 and a small ε₂.", "From 6.26 eV to 7.31 eV, ε₁ is negative for one polarisation and positive for another, and that is the widest of several such stretches. But to count as hyperbolic it has to be larger in size than ε₂ in both, and no such range is 0.05 eV wide. Within that stretch it comes nearest at 6.76 eV, where ε is 0.03 + 3.3i along a, 0.24 + 3.5i along b and −0.32 + 3.5i along c."]}, "run_times": {"this_property": ["r²SCAN single point with independent-particle optics (12 atoms, 288 k-points, 72-point k-mesh for the optics, 178 bands, k·p interpolation between the k-points): 82 s on 4 vCPUs (AMD EPYC)."]}}